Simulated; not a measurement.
{"property": "capture of carriers at a defect's level", "host": "Hf₀.₅Zr₀.₅O₂ in hafnia's polar orthorhombic form, with Hf and Zr in alternate (001) planes", "formula": "HfZrO4", "space_group": "Pc", "defect": "La on a site of Hf next to Y on a site of Hf", "symbol": "La_Hf–Y_Hf", "level": "(+1/0)", "series": ["Capture at the levels of La_Hf–Y_Hf in Hf₀.₅Zr₀.₅O₂ in hafnia's polar orthorhombic form, with Hf and Zr in alternate (001) planes", "Capture at the (+1/0) level of La_Hf in Hf₀.₅Zr₀.₅O₂ in hafnia's polar orthorhombic form, with Hf and Zr in alternate (001) planes, alone and with a neighbouring defect", "Capture at the (+1/0) level of Y_Hf in Hf₀.₅Zr₀.₅O₂ in hafnia's polar orthorhombic form, with Hf and Zr in alternate (001) planes, alone and with a neighbouring defect"], "method": "Every value is calculated by DFT, and not measured, in our plane-wave PAW DFT code. Each is under its method's name: the screened hybrid HSE06; DD-r²SCAN, which is r²SCAN with a share of 1/ε∞ = 0.205 of unscreened exact exchange; the middle-range hybrid HISS; or plain r²SCAN, whose gap is too narrow. The cell has 144 sites, on r²SCAN's lattice, with one mean-value k-point and smooth cutoffs centred on 510 eV (HSE06 and HISS) and 540 eV (DD-r²SCAN and r²SCAN). Each charge's start came from a search of many sites, shapes and spins in r²SCAN and HSE06, on an earlier build. HSE06 relaxed those starts. To find two states that a downhill path joins, one charge's structure is then given the other charge and relaxed. Each method relaxed both states at those spins, and followed each along the line through the minima, with closed shells kept unpolarised. Lower electronic states were searched for at both minima's structures, and not at the other points. The points take a looser SCF tolerance than the default, which moved a test's energy by under 0.2 meV. Where the carrier leaves its orbital on the defect, the difference of the two curves is extended as a straight line. Levels have Kumagai and Oba's correction (Phys. Rev. B 89, 195205), and count from that method's own band edges. The ions beyond the cell are added, as a second vibration that a point charge displaces, to the relaxation energies, Huang–Rhys factors, light, barriers and cross-sections. Cross-sections follow Alkauskas, Yan and Van de Walle (Phys. Rev. B 90, 075202), on each method's anharmonic curves. All take HSE06's electron–phonon coupling with the bands within 26 meV of the edge, uncorrected for the cell's charge, and a point charge's Sommerfeld factor at HSE06's harmonic mean mass. That analysis is by our own code. There is no spin–orbit coupling, dispersion term, vibrational entropy or narrowing of the gap by vibrations.", "lab_check": {"result": "This kind missed most of the marks that were set before it was compared with measurements. Only its levels passed. The figures are HSE06's, mostly for Si, Ge and GaN, and no gate oxide or silicon nitride was checked.", "levels": "Passed in HSE06 and DD-r²SCAN, and missed in the other two. 55 of 57 were found, and missed by 0.13 eV on average (10% of the gap), and by up to 0.67. DD-r²SCAN's missed by 0.13, HISS's by 0.18 and r²SCAN's by 0.28. Differences within a host missed by 0.14 eV, which is 90% of their mean size, though those over 0.2 eV had the right sign in 93% of pairs. The only three in oxides (Ga₂O₃ and ZnO) were all about 0.4 eV too shallow (34 to 71% of their depth). HSE06's gaps of GaN and AlN are 8% too narrow, and the other hybrids' 5 to 16% too wide. Oxides' gaps may be further off.", "relaxation_energies": "Missed. 20 were too large by 0.17 eV on average (53% of the measured mean), as an offset and not a factor, and the other hybrids' were larger still. In GaN about 0.07 eV of that comes from how the measured ones are defined. Changes within a host were good to 28%, and those over 0.1 eV had the right sign in 96% of pairs. Ten phonon energies were 37% too low, largely as they leave out the ions beyond the cell.", "light": "Missed. All 16 energies were too low, by 0.45 eV on average (17%; DD-r²SCAN's missed by 12% and HISS's by 11%) and by up to 1.3 in ZnO, though changes over 0.2 eV within a host all had the right sign. Ten widths in GaN were within 11% on average, but their order was unreliable.", "cross_sections": "Missed badly. 30 of 44 got a value. The 16 that release under three times their relaxation energy were off by a median factor of 10, and by up to 10⁵. The other 14 were off by a median factor of about 6,000, and by up to 10¹⁰ or more, nearly all too low, as were all 7 at attractive centres.", "barriers": "Missed. The cross-sections' own had a value for only 11, which missed by 0.02 eV on average, or as much as their size. Of the 16 classical barriers on the curves, 8 were under 0.1 eV, and the rest were 0.12 to 2.3 eV. So a high barrier or a small cross-section here doesn't show that the real capture is slow."}, "known_error": "A random sample, of 69 levels of 25 defects, was repeated in HSE06 in a cell about twice as large, at one k-point. In gaps over 2 eV the levels moved by 0.3% of the gap on average, the relaxation energies by 1.5% of their mean and the barriers by 5% of theirs. In narrower gaps those were 1.3%, 7% and 27%, the last mostly in a few cases. Cross-sections typically moved under twofold, but at worst by over 10⁵ (in Ge). By the later, fuller set of those repeats, about one in nine distances between the minima, and one in seven Huang–Rhys factors, moved by 10% or more. Searching 26 crossings in all coordinates changed their barriers by about 20% of their mean, and lowered 5 by over 0.1 eV. In a small cell, VASP's HSE06 repeated 172 sums of the two relaxation energies to 0.3% of their mean in the wider gaps, and to 0.5% in the narrower. In one more it ended in another electronic state, and was 55% higher. A barrier that rests on an extended curve is rough. Searching 61 defects again, with three times the random moves, found a lower state at 7 of their 183 stable charges (4%).", "definitions": "Q is the mass-weighted distance along the straight line from the higher charge's minimum (x = 0) to the lower's (x = 1). A charge's relaxation energy is its energy at the other's structure above its own minimum. Its phonon energy is from the cell's curvature along Q about that minimum, and its Huang–Rhys factor counts the phonons in its relaxation. A barrier on the curves is the least classical energy at which the two states meet, with the carrier at its band's edge. Tunnelling or a crossing off the line can make a real activation energy far lower, and a repulsive centre's field adds to it. Marcus's is (released − λ)²/4λ, for the mean relaxation energy λ, where the two are within twofold. A capture is inverted if it releases more than the final charge's relaxation energy. Light's energies are vertical ones, between the level and that band's edge. They're given where they lie in the gap and both charges keep the carrier on the defect, and don't show that it glows. A width is at half height, for a Gaussian. It takes one vibration along the line for all those in the cell, and so is narrower than they would give wherever soft and stiff ones both take part. A cross-section is for direct capture by many phonons alone, into one final structure, and is the coefficient over √(3kT/m), with the density-of-states mass. It leaves out capture through excited or hydrogen-like states, other vibrations, Auger capture and light, so a real one can be far larger. The carrier is taken to be in its band, though many oxides trap holes by themselves. A host's atom between the sites, with an empty site beside it, has sometimes just swung aside by about 1 Å, with its bonds whole. A small v is a vacancy.", "notes_with_values_in_HSE06_unless_they_name_another_method": ["In this host HSE06 traps a hole with no defect, about 0.35 eV from its band's edge. So a defect binds one only by as much as its level is deeper than that.", "Some of these results are doubtful; see the notes after them."], "band_gap_eV": {"HSE06": 5.62, "DD-r²SCAN": 6.33, "HISS": 6.49, "r²SCAN": 4.47}, "level_above_valence_band_eV": {"HSE06": 0.63, "DD-r²SCAN": 0.98, "HISS": 1.07, "r²SCAN": 0.01}, "distance_between_the_minima_u½Å": {"HSE06": 2.74, "DD-r²SCAN": 2.76, "HISS": 2.82, "r²SCAN": 2.48}, "longest_move_of_an_atom_Å": {"HSE06": 0.26, "DD-r²SCAN": 0.23, "HISS": 0.2, "r²SCAN": 0.25}, "part_of_each_relaxation_energy_from_ions_beyond_the_cell_eV": 0.29, "states": [{"charge": 1, "net_spin_μB": 1, "structure_in_HSE06": "One La lies on a 7-fold site of Hf, with 8 O at 2.30 to 2.77 Å. One Y lies 0.44 Å from a 7-fold site of Hf, with 8 O at 2.10 to 2.52 Å. Those two atoms are 3.72 Å apart. Of the host's other atoms, these have drawn together: O–O from 2.54 to 1.45 Å.", "relaxation_is_a_rough_one_from_an_extended_curve_in": "HSE06, DD-r²SCAN and r²SCAN", "relaxation_energy_eV": {"HSE06": 1.1, "DD-r²SCAN": 1.2, "HISS": 1.33, "r²SCAN": 1.03}, "phonon_energy_meV": {"HSE06": 33, "DD-r²SCAN": 34, "HISS": 35, "r²SCAN": 29}, "Huang_Rhys_factor": {"HSE06": 28.0, "DD-r²SCAN": 30.0, "HISS": 33.0, "r²SCAN": 29.0}}, {"charge": 0, "net_spin_μB": 0, "structure_in_HSE06": "One La lies on a 7-fold site of Hf, with 8 O at 2.30 to 2.89 Å. One Y lies 0.45 Å from a 7-fold site of Hf, with 8 O at 2.10 to 2.58 Å. Those two atoms are 3.73 Å apart. Of the host's other atoms, these have drawn together: O–O from 2.54 to 1.45 Å.", "relaxation_energy_eV": {"HSE06": 1.49, "DD-r²SCAN": 1.47, "HISS": 1.52, "r²SCAN": 1.18}, "phonon_energy_meV": {"HSE06": 35, "DD-r²SCAN": 35, "HISS": 36, "r²SCAN": 34}, "Huang_Rhys_factor": {"HSE06": 38.0, "DD-r²SCAN": 37.0, "HISS": 38.0, "r²SCAN": 30.0}}], "electron_capture": {"reaction": "La_Hf–Y_Hf(+1) + e⁻ → La_Hf–Y_Hf(0)", "centre": "attractive", "energy_released_eV": {"HSE06": 4.99, "DD-r²SCAN": 5.35, "HISS": 5.43, "r²SCAN": 4.46}, "Marcus's_barrier_eV": {"HSE06": "over 2.5", "DD-r²SCAN": "over 2.5", "HISS": "over 2.5", "r²SCAN": "over 2.5"}, "emitted_light_eV": {"HSE06": 3.5, "DD-r²SCAN": 3.88, "HISS": 3.9, "r²SCAN": 3.27}, "its_width_at_0_K_eV": {"HSE06": 0.65, "DD-r²SCAN": 0.63, "HISS": 0.62, "r²SCAN": 0.6}, "doubts_on_the_cross_section": "In HSE06 the capture releases over three times its relaxation energy, where one vibration gives far too little, and other routes usually take over. An attractive centre often captures much faster through its hydrogen-like states.", "direct_multiphonon_cross_section_at_300_K_cm²": {"HSE06": "under 1e-24", "DD-r²SCAN": "under 1e-24", "HISS": "under 1e-24", "r²SCAN": "under 1e-24"}, "in_HSE06": {"coupling_eV_per_u½Å": 0.0072, "coupling_taken_at": "La_Hf–Y_Hf(+1)", "Sommerfeld_factor_at_300_K": 9.2}}, "hole_capture": {"reaction": "La_Hf–Y_Hf(0) + h⁺ → La_Hf–Y_Hf(+1)", "centre": "neutral", "energy_released_eV": {"HSE06": 0.63, "DD-r²SCAN": 0.98, "HISS": 1.07, "r²SCAN": 0.01}, "barrier_rests_on_an_extended_curve_in": "HSE06, DD-r²SCAN and r²SCAN", "barrier_on_the_curves_eV": {"HSE06": 0.06, "DD-r²SCAN": 0.01, "HISS": 0.02}, "Marcus's_barrier_eV": {"HSE06": 0.09, "DD-r²SCAN": 0.02, "HISS": 0.02, "r²SCAN": 0.27}, "absorbed_light_that_frees_the_carrier_eV": {"HSE06": 2.12, "DD-r²SCAN": 2.46, "HISS": 2.59, "r²SCAN": 1.19}, "direct_multiphonon_cross_section_at_300_K_cm²": {"HSE06": 2.8e-15, "DD-r²SCAN": 1.7e-14, "HISS": 1.5e-14, "r²SCAN": 9.3e-19}, "its_range_among_the_hybrids_in_decades": 0.8, "in_HSE06": {"coupling_eV_per_u½Å": 0.033, "coupling_taken_at": "La_Hf–Y_Hf(+1)", "Sommerfeld_factor_at_300_K": 1.0, "coefficient_at_300_K_cm³_per_s": 2.1e-08, "cross_section_cm²": {"150 K": 2.4e-15, "450 K": 3.2e-15}, "its_activation_energy_near_300_K_eV": 0.01}}, "agreement_between_methods": {"the_level_lies": {"in the gap's lower half": "HSE06, DD-r²SCAN, HISS and r²SCAN"}, "the_lower_barrier_on_the_curves_is": {"the hole's": "HSE06, DD-r²SCAN, HISS and r²SCAN"}, "the_electron's_capture_is": {"inverted": "HSE06, DD-r²SCAN, HISS and r²SCAN"}, "the_hole's_capture_is": {"not inverted": "HSE06, DD-r²SCAN, HISS and r²SCAN"}, "range_of_λ_among_the_hybrids_as_percent_of_its_mean": 9}, "atoms_in_HSE06": {"orbital_that_takes_the_carrier": "By Löwdin's projections at x = 0.5 and one k-point, which can make like atoms differ, it has 45% on O11 (mostly p), 30% on O13 (mostly p) and 6% on O4 (mostly p), and 7% on the half of the atoms that is furthest from the defect.", "bonds_and_near_distances_that_change_most_Å_from_+1_to_0": ["O11–O13 2.25 → 2.64", "O13–Zr3 2.288 → 2.125", "O4–La1 2.775 → 2.888", "O11–Zr1 2.115 → 2.006", "O11–La1 2.446 → 2.355", "O14–Zr2 2.192 → 2.267", "Zr2–O11 2.122 → 2.051"], "columns": "atom | place at x = 0, in Å from the defect's middle | move to x = 1, in Å | moments at x = 0 and 1, in μB | Bader charges likewise", "nearest_atoms": ["La1 | 1.41 -1.20 -0.13 | 0.01 0.01 0.04 | 0.01 0.00 | 2.22 2.20", "Y1 | -1.41 1.20 0.13 | -0.01 0.01 -0.01 | 0.00 0.00 | 2.26 2.25", "O1 | -2.62 2.48 1.28 | 0.00 0.00 0.01 | 0.00 0.00 | -1.38 -1.38", "O2 | -1.94 -0.55 -0.94 | -0.01 0.01 0.00 | 0.00 0.00 | -1.39 -1.39", "O3 | 0.58 1.04 -0.90 | -0.01 -0.01 0.00 | 0.00 0.00 | -0.75 -0.76", "O4 | -0.22 0.10 1.70 | -0.15 0.05 0.04 | 0.04 0.00 | -1.38 -1.39", "O5 | 0.08 -2.50 1.22 | -0.02 0.01 0.00 | 0.00 0.00 | -1.36 -1.37", "O6 | -2.73 2.39 -1.38 | -0.01 0.01 0.00 | 0.00 0.00 | -1.39 -1.40", "O7 | 3.34 -0.22 -1.00 | 0.03 -0.01 0.04 | 0.00 0.00 | -1.36 -1.37", "O8 | 0.14 2.38 -1.27 | -0.01 -0.01 -0.01 | 0.00 0.00 | -0.77 -0.77", "O9 | -0.12 -2.48 -1.47 | 0.00 0.01 0.00 | 0.00 0.00 | -1.38 -1.38", "O10 | 2.69 -2.80 -1.43 | 0.00 0.01 0.00 | 0.00 0.00 | -1.38 -1.38", "O11 | 2.39 -0.14 1.85 | -0.20 -0.15 0.10 | 0.55 0.00 | -1.01 -1.34", "O12 | 0.12 2.76 1.23 | 0.02 -0.02 0.00 | 0.00 0.00 | -1.38 -1.39", "Zr1 | 1.17 1.47 2.49 | 0.02 -0.10 0.00 | 0.00 0.00 | 2.73 2.72", "Zr2 | 3.90 -1.47 2.50 | -0.04 0.12 -0.04 | -0.01 0.00 | 2.73 2.73", "O13 | 4.59 0.28 1.64 | 0.16 0.03 0.00 | 0.34 0.00 | -1.17 -1.37", "O14 | 2.59 -2.74 3.72 | 0.00 0.00 0.00 | 0.00 0.00 | -1.38 -1.39", "Zr3 | 6.48 1.32 2.40 | 0.00 -0.02 -0.03 | 0.01 0.00 | 2.73 2.73"]}, "curves_in_HSE06": {"columns": "x | Q in u½Å | the cell's energy in eV above its own minimum, of La_Hf–Y_Hf(+1) | of La_Hf–Y_Hf(0). Brackets mark a point that the curve leaves out, as one charge's electrons are changing their state there or before it, and a dash one that wasn't obtained.", "points": ["-1.42 | -3.91 | 2.631 | (7.825)", "-1.08 | -2.97 | 1.426 | 5.734", "-0.74 | -2.03 | 0.623 | 3.883", "-0.39 | -1.06 | 0.161 | 2.398", "0.00 | 0.00 | 0.000 | 1.206", "0.25 | 0.69 | 0.060 | 0.665", "0.50 | 1.37 | 0.226 | 0.290", "0.75 | 2.06 | 0.473 | 0.071", "1.00 | 2.74 | (0.720) | 0.000", "1.35 | 3.70 | (0.856) | 0.134", "1.74 | 4.78 | – | 0.593", "2.14 | 5.89 | – | 1.397", "2.57 | 7.05 | – | 2.602"]}, "host_crystal": {"primitive_cell_Å": ["0.0000 5.0511 0.0000", "-0.0077 0.0000 5.0781", "5.2654 0.0000 -0.0080"], "supercell_matrix": [[-2, 1, -1], [1, -2, -1], [-1, -2, 1]], "nearest_image_Å": 12.5, "means_over_directions_in_r²SCAN": {"optical_permittivity": 4.88, "static_permittivity": 23.6, "mean_longitudinal_optical_phonon_meV": 83}, "masses_of_one_band_and_valley_in_HSE06": {"electron": {"density_of_states": 1.8, "harmonic_mean": 1.8}, "hole": {"density_of_states": 2.5, "harmonic_mean": 1.7}}}, "notes_on_the_results": {"notes_with_values_in_HSE06_unless_they_name_another_method": ["The search for starts, in HSE06 or r²SCAN, met a state well under its own lowest La_Hf–Y_Hf(+1), at this charge or another, in which the host had rearranged further or another defect had formed. That state wasn't taken as a start.", "With no defect, this host traps two holes in HSE06 as an O–O bond, and this level is little deeper than that, if at all. "]}, "run_times": ["HSE06 relaxation and search for lower electronic states in our DFT code, 3 runs (144 atoms): 28 to 40 s each on one H100.", "HSE06 in our DFT code: both charges' relaxations, the points of both curves, and the searches for lower electronic states (144 atoms): 254 s on one H100.", "HSE06 relaxation of the perfect supercell, and band edges in the primitive cell, in our DFT code (144 atoms): 24 s on one H200.", "HSE06 electron–phonon couplings with the band edges in our DFT code (144 atoms): 102 s on one H100.", "DD-r²SCAN in our DFT code: both charges' relaxations, the points of both curves, and the searches for lower electronic states (144 atoms): 278 s on one H100.", "DD-r²SCAN relaxation of the perfect supercell, and band edges in the primitive cell, in our DFT code (144 atoms): 24 s on one H200.", "HISS in our DFT code: both charges' relaxations, the points of both curves, and the searches for lower electronic states (144 atoms): 311 s on one H100.", "HISS relaxation of the perfect supercell, and band edges in the primitive cell, in our DFT code (144 atoms): 34 s on one H200.", "r²SCAN in our DFT code: both charges' relaxations, the points of both curves, and the searches for lower electronic states (144 atoms): 1,010 s on 32 vCPUs (Intel Xeon 6975P-C).", "r²SCAN relaxation of the perfect supercell, and band edges in the primitive cell, in our DFT code (144 atoms): 17 s on 32 vCPUs (AMD EPYC)."]}